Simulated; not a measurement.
{"formula": "FrYbCl3", "space_group": "Pm-3m", "property": "refractive index and optical absorption", "method": {"name": "r²SCAN with spin–orbit coupling, by independent particles, with the shift that would give HSE06's gap without the coupling, and without excitons, local fields or phonons", "program": "dft", "known_error": "We have no test on compounds of ytterbium, and in our tests on 54 other crystals with direct gaps over 1.2 eV, it missed the refractive index measured below the gap by 3% on average."}, "notes": ["Each transition is smeared by 0.1 eV, which limits how well an onset is placed.", "HSE06 puts ytterbium's filled 4f levels too high, so a gap that starts from them is too narrow, and far too narrow with the coupling.", "The remaining notes are on the crystal's structure and ground state.", "Nearly all the compounds of Fr from which the hull is built are copies of like elements' compounds, so a missing competing phase is likelier than usual.", "r²SCAN binds trivalent Yb too weakly, by about 0.6 eV for each Yb atom beyond its usual error, and divalent YbCl₂ by 0.4, in our tests against measurement.", "r²SCAN puts ytterbium's filled 4f states too high, so the real gap may be much wider than r²SCAN's.", "The ground state's two gaps alone don't show whether spin–orbit coupling has inverted the bands.", "With spin–orbit coupling a gap in r²SCAN+rVV10 is usually too narrow, unless the bands are inverted, so it needn't be nearer the real one than the gap without."], "caution": "Some of these results are doubtful; see the notes after them.", "structure": {"cell": {"a": 5.383}, "sites": [["Fr", "1a", 0, 0, 0], ["Yb", "1b", 0.5, 0.5, 0.5], ["Cl", "3c", 0, 0.5, 0.5]], "relaxed_in": "r²SCAN+rVV10", "starting_structure": "a guess, made by putting other elements into another crystal's structure, with its cell estimated from like compounds, by learned potentials and a fit to DFT's volumes"}, "values": {"refractive_index_at_long_wavelengths": 1.76, "electronic_permittivity": 3.11, "refractive_index_at_589_nm": 1.83, "abbe_number": null, "onset_of_direct_absorption_at_1_per_μm_eV": 2.69, "onset_above_band_gap_eV": 0.33, "onset_of_direct_absorption_at_10_per_μm_eV": 3.06, "direct_absorption_at_589_nm_per_μm": 0, "efficiency_of_an_ideal_solar_cell_0.5_μm_thick_by_direct_absorption_percent": 9.1}, "ground_state": {"method": "r²SCAN+rVV10", "program": "dft", "energy_above_hull_meV_per_atom": 0, "magnetic_order": "none"}, "notes_on_the_results": {"notes": ["The shift to HSE06's gap, of 1.99 eV, is probably set by d or f levels. It would then be false for the other transitions, and this spectrum far from the real one.", "Every transition is moved up by 1.99 eV, which without the coupling would make the least direct gap 2.90 eV, as in HSE06. The coupling narrows r²SCAN's least direct gap by 0.53 eV, to 0.37 eV, which the shift makes 2.36 eV. It narrows r²SCAN's band gap by 0.53 eV, and the same change turns the 2.90 eV in HSE06 into 2.36 eV.", "Direct absorption that is under 1 per μm, but can still matter in a thick piece, begins at the least direct gap of 2.36 eV.", "Up to 9 eV, the mean ε₂, smoothed by 0.1 eV, has peaks of 1.2 at 3.1 eV, 1.0 at 4.4 eV and 0.72 at 5.7 eV.", "The index rises by 0.0993 from 656 to 486 nm, for an Abbe number of 8.4, which doesn't count, since the crystal absorbs at or near those wavelengths.", "Sunlight (AM1.5G) offers 8.0 mA/cm² above the band gap of 2.36 eV, of which a film 500 nm thick on a mirror, with no reflection at its front, absorbs 4.8. With only the radiative loss of a perfect absorber with that gap, a film's efficiency would be 9.1%. That is as uncertain as the absorption near the edge.", "Without the coupling, by the same functional and shift, absorption would reach 1 per μm at 3.27 eV, which is 0.37 eV above its band gap of 2.90 eV; the index at 589 nm would be 1.78; the Abbe number would be 18.6; a film's efficiency would be 2.7%.", "The shift exceeds the unshifted direct gap with the coupling, so the strength of the absorption near the edge is uncertain. r²SCAN misplaces the f levels of Yb, so the transitions from or to them are unreliable.", "HSE06's own gap with the coupling is 2.26 eV, where this spectrum takes 2.36.", "The remaining notes are on the crystal's structure and ground state.", "The crystal's relaxation began in space group I4/mcm with 10 atoms in the primitive cell, and ended within 0.03 Å of the higher symmetry of space group Pm-3m."]}, "run_times": {"this_property": ["r²SCAN single point, 2 runs (5 atoms): 5 s (54 k-points) and 9 s (256 k-points) on 4 vCPUs (Intel Xeon).", "r²SCAN single point with band energies, 2 runs (5 atoms, 128 k-points): 8 s (bands at 2 k-points) and 11 s (bands at 48 k-points) on 4 vCPUs (Intel Xeon).", "HSE06 single point with band energies (5 atoms, 5×5×5 k-mesh, bands at 3 k-points): 93 s on 16 vCPUs (AMD EPYC).", "r²SCAN+SOC single point with band energies (5 atoms, 5×5×5 k-mesh, with a search for the band edges over many further k-points): 16 s on 16 vCPUs (AMD EPYC).", "r²SCAN+SOC single point with independent-particle optics (5 atoms, 256 k-points, 32,000-point k-mesh for the optics, 66 empty bands): 15 min on 16 vCPUs (AMD EPYC).", "r²SCAN single point with independent-particle optics (5 atoms, 256 k-points, 32,000-point k-mesh for the optics, 33 empty bands): 76 s on 16 vCPUs (AMD EPYC).", "r²SCAN single point with independent-particle optics (5 atoms, 256 k-points, 33 empty bands, k·p interpolation between the k-points): 73 s on 4 vCPUs (Intel Xeon).", "Together these used 4.8 vCPU-hours."]}}